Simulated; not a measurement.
{"formula": "AuSn2Se", "space_group": "R-3m", "property": "relaxed structure and formation energy", "method": {"name": "r²SCAN+rVV10", "program": "dft"}, "notes": ["A learned potential took the relaxation's first steps, and DFT finished it. No distortion of lower symmetry was looked for, except any that an order of spins or orbitals brings, so the crystal may be unstable against one.", "The values with spin–orbit coupling rest on a further run, with no atom moved. All the others leave it out.", "The hull is built from a list of measured and predicted phases of these elements, in the same method. Most of those were relaxed by a learned potential and then loosely by DFT, which in a few left the potential's cell as it was.", "In our tests the cohesive energies of 22 transition metals missed by 0.4 eV per atom on average, and a compound carries its elements' errors in proportion.", "The states at the Fermi level are averaged over about 0.1 eV.", "The formation energy is relative to fcc Au, grey Sn and trigonal Se.", "Our list of phases has no other structure of this formula, so none was compared."], "values": {"formation_energy_eV_per_atom": -0.238, "energy_above_hull_meV_per_atom": 69, "cohesive_energy_eV_per_atom": 3.6, "band_gap_eV": 0.0, "states_at_fermi_level_per_eV_per_atom": 0.42, "unenhanced_sommerfeld_coefficient_mJ_per_K2_per_mol_of_atoms": 0.99, "density_g_per_cm3": 8.94, "volume_Å3_per_atom": 23.84, "magnetic_order": "none", "formation_energy_with_spin_orbit_eV_per_atom": -0.235, "band_gap_with_spin_orbit_eV": 0.0, "states_at_fermi_level_with_spin_orbit_per_eV_per_atom": 0.43, "dimensions_of_bonding": 3, "is_polar": false, "nearest_neighbours_Å": {"Au–Sn": 2.83, "Sn–Se": 2.95}, "neighbours": {"Au": "6 Sn at 2.83 Å [octahedron]", "Sn": "3 Au at 2.83 Å and 3 Se at 2.95 Å", "Se": "6 Sn at 2.95 Å [SeSn₆ octahedron, angles 83 to 97°]"}, "shortest_distances_of_other_pairs_Å": {"Au–Au": 3.92, "Sn–Sn": 3.92}, "lowest_mixture_of_other_formulas": [{"formula": "AuSn", "space_group": "P6_3/mmc", "share_of_atoms": 0.5, "formation_energy_eV_per_atom": -0.135, "structure_is_from": "the Materials Project"}, {"formula": "SnSe", "space_group": "Pnma", "share_of_atoms": 0.5, "formation_energy_eV_per_atom": -0.478, "structure_is_from": "the Materials Project"}], "energy_above_that_mixture_meV_per_atom": 69}, "structure": {"cell": {"a": 3.92, "c": 21.503}, "sites": [["Au", "3a", 0, 0, 0], ["Sn", "6c", 0, 0, 0.2547], ["Se", "3b", 0, 0, 0.5]], "relaxed_in": "r²SCAN+rVV10", "before_relaxation": {"source": "a calculated one from the Alexandria database", "space_group": "R-3m", "cell": {"a": 4.003, "c": 21.682}, "sites": [["Au", "3a", 0, 0, 0], ["Sn", "6c", 0, 0, 0.2538], ["Se", "3b", 0, 0, 0.5]]}}, "notes_on_the_results": {"notes": ["Through its 3 Se, Sn shares edges with 3 Sn, and corners with 9 Sn (Sn–Se–Sn 83 to 180°). That count leaves out Au.", "No moments survive from a start with parallel spins."], "on_the_method": {"known_error": "On compounds with a large volume per atom in our tests, it missed measured formation enthalpies by 0.06 eV per atom and volumes by 1.7% on average. Its competing phases and elements may have used any of our builds. Put on one zero, their energies agreed within 0.13 meV per atom in nine of ten, but about one magnetic run in fifty ended in another state."}}, "run_times": {"relaxation_and_ground_state": ["The learned potential PET-MAD, first guess at the structure, which DFT may not use (4 atoms): 10 s on 4 vCPUs (Intel Xeon).", "r²SCAN+rVV10 single point, 3 runs (4 atoms): from 5 s (392 k-points, light settings) to 8 s (392 k-points, spin-polarised, light settings) on 4 vCPUs (AMD EPYC), summing to 19 s.", "r²SCAN+rVV10 relaxation (4 atoms, 400 k-points, 5 steps): 12 s on 4 vCPUs (AMD EPYC).", "r²SCAN+rVV10 relaxation (4 atoms, 2,704 k-points, 6 steps): 15 s on 16 vCPUs (AMD EPYC).", "r²SCAN+rVV10 single point with band energies (4 atoms, 500 k-points, bands at 276 k-points): 14 s on 4 vCPUs (AMD EPYC).", "r²SCAN+rVV10 single point with density of states (4 atoms, 1,728 k-points): 9 s on 16 vCPUs (AMD EPYC).", "r²SCAN+rVV10+SOC single point with density of states (4 atoms, 1,728 k-points): 17 s on 16 vCPUs (AMD EPYC).", "Together these used 15 vCPU-minutes."]}}